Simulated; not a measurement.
{"material": "amorphous Hf₀.₉Ca₀.₁O₁.₁₆N₀.₅ on 4H-SiC", "family": "amorphous insulators on GaN and silicon carbide", "design": {"channel": "4H-SiC", "host": "Hf", "guest": "Ca", "share": 0.1, "nitrogen": 0.3}, "what": "band alignment of amorphous Hf₀.₉Ca₀.₁O₁.₁₆N₀.₅ on 4H-SiC(0001)", "method": "The line-up is the mean of 10 stacks in r²SCAN, and the insulator's edges are the median of 6 vibrating cells in dielectric-dependent PBE0. All were quenched with the learned potential PET-MAD. The channel's edges are HSE06's, with spin–orbit coupling. The code is our DFT code, but for the channel's lattice and spin–orbit shift and the permittivity, which are VASP's. The interfaces are abrupt, with no interlayer. A stack has a gap if r²SCAN gives it over 0.3 eV at its one k-point. The others are averaged in, and the barriers are unsound if they are the majority. The optical permittivity is from r²SCAN in VASP.", "check_against_measurements": {"summary": "Barriers for holes were compared with 18 photoemission values from three groups, mostly of simple oxides on GaN. A change of insulator within one group's values was 0.63 eV off, against 1.03 eV for predicting no change, but among the metal oxides alone it was hardly better than predicting no change. Barriers for electrons failed the same check (1.6 eV off, no better than no change), and oxynitrides, the interface's own dipole and the other properties are unchecked.", "properties": {"barrier for holes": {"bar": "missed, with an error in a change of 0.63 eV, where 0.5 was allowed and predicting no change gives 1.03", "least_change_taken_as_resolved": "0.65 eV"}}, "failed": {"barrier for electrons": "an error in a change of 1.63 eV, against a bar of 0.50 and 1.60 for predicting no change"}}, "known_limit": "Against 12 measured cases on GaN and SiC, ten of this method's conduction edges were within about 0.8 eV, as often high as low. MgO's was about 3 eV too low, and that of an oxide of Al and Ti 1.5 eV too high. So a change in the barrier for electrons between insulators was no better than predicting none.", "caveats": ["By our own rule, a cell is partly crystallised if its cations' strongest Bragg peak is over half a perfect crystal's. Glassy ones have 0.15 to 0.4 of it, and some lie between.", "The hybrid's gaps of these glasses can miss those of real films by about 2 eV either way. Silica's is 9.9 eV against a measured 8.9 (Afanas'ev and Stesmans, 2000), and MgO's barriers on GaN are 2.3 eV for holes and 0.1 for electrons, against a measured 1.2 and 2.8 (Supardan and colleagues, 2019)."], "against_photoemission": "This very pair wasn't compared. In the check's HfO₂ on 4H-SiC, the insulator's conduction edge over the channel's valence edge is 0.23 eV above one group's measured value, and the barrier for holes is 0.57 eV above one group's measured value. Nitrogen moves the valence edge, and this design may miss by another amount.", "percent_of_stacks_with_a_gap": 100.0, "channel_gap_ev": 3.137, "values": {"electron_barrier_ev": -0.058, "hole_barrier_ev": 1.158, "insulator_gap_ev": 4.238, "density_g_cm3": 8.996, "optical_permittivity": 4.943}, "standard_errors_of_sampling": {"electron_barrier_ev": 0.124, "hole_barrier_ev": 0.138, "insulator_gap_ev": 0.074, "density_g_cm3": 0.051, "optical_permittivity": 0.053}, "partly_crystallised_but_counted_with_the_rest": {"stacks": "2 of 10", "cells_of_the_glass": "0 of 6"}, "definitions": "The barrier for holes is the channel's valence edge less the insulator's, and that for electrons is the insulator's conduction edge less the channel's. By our own rule, the glass's valence edge passes over one filled level for every 20 anions, which in oxides usually puts it 0.2 to 0.7 eV under the highest, and with nitrogen can put it further. Its conduction edge passes over up to as many empty levels that are spread over fewer than ten atoms.", "run_times": ["r²SCAN and HSE06 on the channel's crystal in our DFT code (8 atoms): 8 s on 16 vCPUs (Intel Xeon).", "melt, quench and vibrations of the glass with PET-MAD, 6 runs (106 atoms): 1,620 to 2,416 s each on 4 vCPUs (AMD EPYC).", "r²SCAN relaxation of the glass in our DFT code, 6 runs (106 atoms): 438 to 1,194 s each on 16 vCPUs (Intel Xeon).", "levels of the glass in our DFT code, once with HSE06 and twice with dielectric-dependent PBE0, 6 runs (106 atoms): 785 to 1,498 s each on 16 vCPUs (Intel Xeon).", "melt and quench of the insulator on the channel with PET-MAD, 10 runs (279 atoms): 1,269 to 1,679 s each on 16 vCPUs (AMD EPYC, Intel Xeon).", "r²SCAN relaxation of the stack in our DFT code, 10 runs (375 atoms): 412 to 892 s each on 16 vCPUs (Intel Xeon)."]}